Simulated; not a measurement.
{"formula": "AgZr2F11", "space_group": "Ibam", "property": "relaxed structure and formation energy", "method": {"name": "r²SCAN", "program": "dft", "known_error": "On oxides and halides in our tests, it missed measured formation enthalpies by 0.07 eV per atom and volumes by 1% on average. Its competing phases and elements may have used any of our builds. Put on one zero, their energies agreed within 0.13 meV per atom in nine of ten, but about one magnetic run in fifty ended in another state."}, "notes": ["A learned potential took the relaxation's first steps, and DFT finished it. No distortion of lower symmetry was looked for, except any that an order of spins or orbitals brings, so the crystal may be unstable against one.", "The hull is built from a list of measured and predicted phases of these elements, in the same method. Most of those were relaxed by a learned potential and then loosely by DFT, which in a few left the potential's cell as it was.", "In our tests the cohesive energies of 22 transition metals missed by 0.4 eV per atom on average, and a compound carries its elements' errors in proportion.", "A label such as F1 counts that element's sites, in the structure's order.", "The formation energy is relative to fcc Ag, ω-Zr (lower in r²SCAN than its usual form) and F₂ molecules.", "Our list of phases has no other structure of this formula, so none was compared.", "In our tests on oxides and fluorides of Cu or Ag that is beyond divalent, the gap in r²SCAN was typically 45 to 65% narrower than HSE06's, which may itself be too wide."], "structure": {"cell": {"a": 7.825, "b": 10.237, "c": 10.369}, "sites": [["Ag", "4a", 0, 0, 0.25], ["Zr", "8j", 0.0785, 0.3065, 0], ["F", "4d", 0.5, 0, 0], ["F", "8j", 0.1864, 0.7004, 0], ["F", "16k", 0.0142, 0.1331, 0.1204], ["F", "16k", 0.1748, 0.3681, 0.1593]], "relaxed_in": "r²SCAN", "before_relaxation": {"source": "a calculated one from the Alexandria database", "space_group": "Ibam", "cell": {"a": 7.971, "b": 10.403, "c": 10.633}, "sites": [["Ag", "4a", 0, 0, 0.25], ["Zr", "8j", 0.0752, 0.3056, 0], ["F", "4d", 0.5, 0, 0], ["F", "8j", 0.1881, 0.7013, 0], ["F", "16k", 0.0121, 0.1327, 0.1195], ["F", "16k", 0.1697, 0.3673, 0.1578]]}}, "values": {"formation_energy_eV_per_atom": -3.122, "energy_above_hull_meV_per_atom": 100, "cohesive_energy_eV_per_atom": 4.83, "band_gap_eV": 1.37, "gap_is_direct": false, "least_direct_gap_eV": 1.38, "density_g_per_cm3": 3.99, "volume_Å3_per_atom": 14.83, "magnetic_order": "none", "dimensions_of_bonding": 3, "is_polar": false, "nearest_neighbours_Å": {"Ag–F": 1.92, "Zr–F": 1.92}, "neighbours": {"Ag": "4 F at 1.92 Å [AgF₄ square]", "Zr": "7 F at 1.92 to 2.23 Å", "F1": "2 Zr at 2.07 Å (180° apart)", "F2": "2 Zr at 2.07 and 2.14 Å (151° apart)", "F3": "1 Ag at 1.92 Å and 1 Zr at 2.23 Å (Ag–F–Zr 167°)", "F4": "1 Zr at 1.92 Å"}, "lowest_mixture_of_other_formulas": [{"formula": "ZrF4", "space_group": "P2_1/c", "share_of_atoms": 0.714, "formation_energy_eV_per_atom": -4.045, "structure_is_from": "the Materials Project"}, {"formula": "AgF3", "space_group": "R-3c", "share_of_atoms": 0.286, "formation_energy_eV_per_atom": -1.162, "structure_is_from": "our own calculations"}], "energy_above_that_mixture_meV_per_atom": 100}, "notes_on_the_results": {"notes": ["Through its 4 F, Ag shares corners with 4 Zr. Through its 7 F, Zr shares corners with 2 Ag and 3 Zr.", "No moments survive from a start with parallel spins.", "The band gap is indirect, from Γ to a point near k = (0.11, 0.33, 0). At their nearest, the two edges' k-points lie 0.22 Å⁻¹ apart. The least direct gap lies at Γ. Here k is in the reciprocal axes of the conventional cell."]}, "run_times": {"relaxation_and_ground_state": ["The learned potential PET-MAD, first guess at the structure, which DFT may not use (28 atoms): 21 s on 4 vCPUs (Intel Xeon).", "r²SCAN single point (28 atoms, 3×3×3 k-mesh, spin-polarised): 14 s on 4 vCPUs (AMD EPYC).", "r²SCAN single point (28 atoms, 96 k-points): 7 s on 16 vCPUs (AMD EPYC).", "r²SCAN relaxation (28 atoms, 3×3×3 k-mesh, 6 steps): 11 s on 16 vCPUs (Intel Xeon).", "r²SCAN single point with band energies, 2 runs (28 atoms, 3×3×3 k-mesh): 8 s (bands at 21 k-points) and 15 s (bands at 46 k-points) on 16 vCPUs.", "Together these used 13 vCPU-minutes."]}}